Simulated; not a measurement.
{"formula": "Li2AgOsCl8", "space_group": "P-1", "property": "magnetic ground state among collinear orders", "method": {"name": "r²SCAN+rVV10", "program": "dft", "known_error": "On insulators without a U in our tests, it told rightly whether a magnet has a net moment or is an antiferromagnet in 124 of 135, missed measured ordered moments by 0.4 μB on average, and gave an order to 9 of 22 that really have none. Its competing phases and elements may have used any of our builds. Put on one zero, their energies agreed within 0.13 meV per atom in nine of ten, but about one magnetic run in fifty ended in another state."}, "notes": ["The moments are spins alone, and a site's is that within a sphere whose radius is about 0.4 of its atom's shortest bond. That holds only a third to three quarters of a 4d or 5d ion's spin.", "A label such as Cl1 counts that element's sites, in the structure's order.", "The values with spin–orbit coupling rest on a further run, with no atom moved and the spins started along c. All the others leave it out.", "Without a U, the gap in r²SCAN+rVV10 of a compound with moments on an open d shell can be several times too narrow.", "The magnetic orders were compared without spin–orbit coupling, which is strong on Os, and can change which is lowest."], "caution": "Some of these results are doubtful; see the notes after them.", "structure": {"cell": {"a": 6.087, "b": 6.198, "c": 7.961, "alpha": 68.82, "beta": 87.77, "gamma": 74.4}, "sites": [["Li", "2i", 0.451, 0.3219, 0.1838], ["Ag", "1a", 0, 0, 0], ["Os", "1b", 0, 0, 0.5], ["Cl", "2i", 0.0664, 0.2743, 0.2232], ["Cl", "2i", 0.1118, 0.2068, 0.6542], ["Cl", "2i", 0.3695, 0.7651, 0.5241], ["Cl", "2i", 0.3934, 0.7419, 0.0721]], "relaxed_in": "r²SCAN+rVV10", "starting_structure": "a calculated one from the Alexandria database"}, "values": {"magnetic_order": "antiferromagnetic", "kind_of_order_is_decided_in_this_method": true, "net_moment_μB_per_formula_unit": 0.0, "site_moments_μB": {"Os": [1.4, -1.4], "Cl1": [0.04, -0.04], "Cl2": [0.11, -0.11], "Cl3": [0.09, -0.09]}, "with_spin_orbit": {"sizes_of_spin_moments_μB": {"Os": 1.31}}, "without_it_on_the_same_k_points": {"sizes_of_spin_moments_μB": {"Os": 1.4}}, "list_of_orders": [{"order": "the ground state's order (spins opposed in all of the Os–Os pairs at 6.11 Å, all at 6.22 Å and all at 7.92 Å)", "energy_meV_per_magnetic_atom": -46}, {"order": "spins opposed in all of the Os–Os pairs at 6.11 Å, none at 6.22 Å and all at 7.92 Å", "energy_meV_per_magnetic_atom": -34}, {"order": "spins opposed in none of the Os–Os pairs at 6.11 Å, none at 6.22 Å and all at 7.92 Å", "energy_meV_per_magnetic_atom": -26}, {"order": "spins opposed in none of the Os–Os pairs at 6.11 Å, all at 6.22 Å and all at 7.92 Å", "energy_meV_per_magnetic_atom": -22}, {"order": "parallel spins", "energy_meV_per_magnetic_atom": 0}]}, "ground_state": {"method": "r²SCAN+rVV10", "program": "dft", "energy_above_hull_meV_per_atom": 42}, "notes_on_the_results": {"notes": ["By their coarse meshes of k-points, the list's energies can be several meV off.", "Spins are opposed in all of the Os–Os pairs at 6.09 Å and in all at 6.20 Å. The spins form alternating (111) layers, 4.6 Å apart.", "This is the lowest state found from 13 collinear starts. The list's distances and energies, per Os, are from rougher runs with fewer k-points, on the structure relaxed from parallel spins. With the two compared states relaxed and with the full k-points, this state lies 36 meV per Os below parallel spins. The list leaves out further states, from −16.5 up."]}}